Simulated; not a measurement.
{"formula": "C17H14CuN5S", "space_group": "P-1", "property": "one free layer's structure and bands, and the energy to peel it off the crystal", "method": {"name": "r²SCAN+rVV10, with HSE06 for the gap that is marked so", "program": "dft", "known_error": "In our tests its exfoliation energies lay within the wide scatter of measurements for three crystals and 35% under the one measurement for a fourth, the gaps of 11 monolayers were on average a fifth narrower than tunnelling spectra give on a substrate (which itself narrows them), and the ionisation energies of three dichalcogenides were within 0.15 eV of the usual values on a substrate, so that with the narrow gaps their affinities came out 0.4 to 0.6 eV too large, while wide-gap BN's ionisation energy was 1.5 eV too small. Those tests were all without HSE06."}, "notes": ["Energies are for each Å² that the layer has in the crystal.", "Here k is in the reciprocal vectors of the layer's cell.", "The layer's values leave out spin–orbit coupling.", "The shortest contact between the crystal's layers is H–H.", "The layer was relaxed with about 14 Å of vacuum between its images, keeping its symmetry, and wasn't tested for distortions or unstable vibrations.", "The space group and the ground state are the bulk crystal's, as are the sizes of the errors in the later notes, though their warnings about the method hold for the layer too.", "The remaining notes are on the crystal's structure and ground state.", "r²SCAN+rVV10 puts Cu's and Ag's filled d levels too high, so such a compound's gap is typically 0.6 to 1.1 eV too narrow, and can close."], "caution": "Some of these results are doubtful; see the notes after them.", "structure": {"free_layer": {"layer_group_in_its_standard_setting": "p-1", "cell": {"a": 12.442, "b": 14.555, "gamma": 106.57}, "columns": ["element", "x", "y", "height_Å"], "atoms": [["Cu", 0.1272, 0.1564, -0.485], ["Cu", 0.8729, 0.8436, 0.485], ["C", 0.4102, 0.1968, -4.267], ["C", 0.4962, 0.1527, -4.122], ["C", 0.3229, 0.1818, -3.355], ["C", 0.4977, 0.0914, -3.063], ["C", 0.3238, 0.1214, -2.278], ["C", 0.4099, 0.0765, -2.153], ["C", 0.9402, 0.0065, -1.461], ["C", 0.9393, 0.5509, -1.264], ["C", 0.8521, 0.465, -1.2], ["C", 0.926, 0.6364, -0.787], ["C", 0.3185, 0.3329, -0.671], ["C", 0.7483, 0.4616, -0.66], ["C", 0.4646, 0.4923, -0.641], ["C", 0.2881, 0.0358, -0.498], ["C", 0.4511, 0.9671, -0.393], ["C", 0.8224, 0.6341, -0.242], ["C", 0.7354, 0.5477, -0.185], ["C", 0.2646, 0.4523, 0.185], ["C", 0.1776, 0.3659, 0.242], ["C", 0.5489, 0.0329, 0.393], ["C", 0.7119, 0.9642, 0.498], ["C", 0.5354, 0.5077, 0.641], ["C", 0.2517, 0.5384, 0.66], ["C", 0.6815, 0.6671, 0.671], ["C", 0.074, 0.3636, 0.787], ["C", 0.1479, 0.535, 1.2], ["C", 0.0607, 0.4491, 1.264], ["C", 0.0598, 0.9935, 1.461], ["C", 0.5901, 0.9234, 2.153], ["C", 0.6762, 0.8786, 2.278], ["C", 0.5023, 0.9086, 3.063], ["C", 0.6771, 0.8182, 3.355], ["C", 0.5038, 0.8473, 4.122], ["C", 0.5898, 0.8032, 4.267], ["N", 0.25, 0.095, -1.217], ["N", 0.9116, 0.9265, -1.091], ["N", 0.3837, 0.0211, -1.012], ["N", 0.3536, 0.4291, -0.414], ["N", 0.2142, 0.2925, -0.304], ["N", 0.7858, 0.7075, 0.304], ["N", 0.6464, 0.5709, 0.414], ["N", 0.6163, 0.9789, 1.012], ["N", 0.0884, 0.0735, 1.091], ["N", 0.75, 0.905, 1.217], ["H", 0.412, 0.2431, -5.119], ["H", 0.5628, 0.1664, -4.856], ["H", 0.2552, 0.2144, -3.466], ["H", 0.5641, 0.0572, -2.966], ["H", 0.0189, 0.5497, -1.687], ["H", 0.8664, 0.3998, -1.576], ["H", 0.5049, 0.4614, -1.42], ["H", 0.4833, 0.9288, -1.163], ["H", 0.3723, 0.2963, -1.15], ["H", 0.458, 0.5612, -1.009], ["H", 0.9924, 0.7034, -0.828], ["H", 0.6814, 0.395, -0.615], ["H", 0.7512, 0.9994, -0.401], ["H", 0.6025, 0.086, -0.273], ["H", 0.3975, 0.914, 0.273], ["H", 0.2488, 0.0006, 0.401], ["H", 0.3186, 0.605, 0.615], ["H", 0.0076, 0.2966, 0.828], ["H", 0.542, 0.4388, 1.009], ["H", 0.6277, 0.7037, 1.15], ["H", 0.5167, 0.0712, 1.163], ["H", 0.4951, 0.5386, 1.42], ["H", 0.1336, 0.6002, 1.576], ["H", 0.9811, 0.4503, 1.687], ["H", 0.4359, 0.9428, 2.966], ["H", 0.7448, 0.7856, 3.466], ["H", 0.4372, 0.8336, 4.856], ["H", 0.588, 0.7569, 5.119], ["S", 0.9781, 0.1196, -1.923], ["S", 0.0219, 0.8804, 1.923]], "relaxed_in": "r²SCAN+rVV10"}, "bulk_crystal": {"cell": {"a": 7.349, "b": 9.634, "c": 12.337, "alpha": 85.67, "beta": 73.87, "gamma": 69.6}, "sites": [["Cu", "2i", 0.1626, 0.0887, 0.1516], ["C", "2i", 0.0134, 0.5219, 0.7662], ["C", "2i", 0.0517, 0.2352, 0.484], ["C", "2i", 0.0775, 0.8926, 0.3495], ["C", "2i", 0.0783, 0.1163, 0.5563], ["C", "2i", 0.0797, 0.3699, 0.748], ["C", "2i", 0.0829, 0.5741, 0.843], ["C", "2i", 0.1369, 0.6542, 0.4907], ["C", "2i", 0.1415, 0.7042, 0.9546], ["C", "2i", 0.1815, 0.9152, 0.6522], ["C", "2i", 0.2097, 0.2713, 0.8057], ["C", "2i", 0.2158, 0.474, 0.8994], ["C", "2i", 0.2658, 0.782, 0.3256], ["C", "2i", 0.2801, 0.3214, 0.8832], ["C", "2i", 0.2933, 0.6627, 0.3971], ["C", "2i", 0.3927, 0.5126, 0.0372], ["C", "2i", 0.4024, 0.9285, 0.9266], ["C", "2i", 0.4434, 0.9543, 0.4845], ["N", "2i", 0.0078, 0.0199, 0.2914], ["N", "2i", 0.0392, 0.7172, 0.8798], ["N", "2i", 0.242, 0.9911, 0.5596], ["N", "2i", 0.25, 0.5614, 0.97], ["N", "2i", 0.2866, 0.9734, 0.0142], ["H", "2i", 0.0265, 0.3267, 0.6892], ["H", "2i", 0.0928, 0.4023, 0.2752], ["H", "2i", 0.1717, 0.2419, 0.4115], ["H", "2i", 0.1403, 0.7953, 1.0011], ["H", "2i", 0.1634, 0.5593, 0.5448], ["H", "2i", 0.2547, 0.153, 0.7911], ["H", "2i", 0.282, 0.8129, 0.6753], ["H", "2i", 0.3505, 0.5975, 0.1023], ["H", "2i", 0.3765, 0.2442, 0.9297], ["H", "2i", 0.3849, 0.7901, 0.2533], ["H", "2i", 0.3824, 0.4106, 0.0795], ["H", "2i", 0.4385, 0.5741, 0.38], ["H", "2i", 0.4335, 0.9749, 0.3976], ["H", "2i", 0.4774, 0.1639, 0.5094], ["S", "2i", 0.4302, 0.1345, 0.1939]], "relaxed_in": "r²SCAN+rVV10", "starting_structure": "a measured one from the Crystallography Open Database"}}, "values": {"exfoliation_energy_meV_per_Å2": null, "layer_band_gap_eV": null, "layer_spacing_in_the_crystal_Å": 3.91, "shortest_contact_between_layers_Å": 2.25}, "ground_state": {"method": "r²SCAN+rVV10", "program": "dft", "energy_above_hull_meV_per_atom": 193, "magnetic_order": "none"}, "notes_on_the_results": {"notes": ["The state of the free layer is in doubt, since its cell was still changing at our limit on its steps. So the relaxed layer's figures are unreliable, and none is given as a value. Its structure is given as its runs left it.", "The layer changes its shape when it's freed, with atoms moving by up to 2.9 Å.", "The crystal's layers may have a better stacking, from which peeling would take more, but the search for it didn't settle.", "The layer's gap comes out indirect, with its valence top at Γ and its conduction bottom at k = (0, 0.5), but by under 0.1 eV, too little for the method to settle.", "In HSE06, by the DFT code, at the same positions and without spin–orbit coupling, the layer's gap is 2.46 eV, direct or nearly so. The crystal's gap in HSE06 is 2.84 eV."]}, "run_times": {"this_property": ["r²SCAN+rVV10 single point, 12 runs (76 atoms): from 12 s (28 k-points) to 33 s (4 k-points, cell with vacuum) on 16 vCPUs (AMD EPYC), summing to 4.1 min.", "r²SCAN+rVV10 relaxation in a fixed cell, 12 runs (76 atoms, 4 k-points, cell with vacuum): from 70 s (9 steps) to 3.9 min (26 steps) on 16 vCPUs (AMD EPYC), summing to 24 min.", "r²SCAN+rVV10 single point with band energies, 2 runs (76 atoms, 4 k-points, cell with vacuum): 2.0 min (bands at 40 k-points) and 2.4 min (bands at 43 k-points) on 16 vCPUs (AMD EPYC).", "HSE06 single point with band energies (76 atoms, 2 k-points, bands at 2 k-points, cell with vacuum): 68 s on 32 vCPUs (AMD EPYC).", "HSE06 single point (76 atoms, 12 k-points): 30 s on 32 vCPUs (AMD EPYC).", "Together these used 9.5 vCPU-hours."]}}